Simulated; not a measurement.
{"formula": "PtCuAu2", "space_group": "R3m", "property": "electric field gradients and quadrupole couplings", "method": {"name": "r²SCAN", "program": "dft", "known_error": "These runs use's own PAW data, which differ from the ground state's."}, "notes": ["The gradients are for atoms at rest. Vzz is the tensor's principal value of largest size. A coupling is the size of eQVzz/h, for the isotope's tabulated quadrupole moment Q (Stone, IAEA, INDC(NDS)-0833, 2021). A site's number counts its element's sites in the structure's order.", "Spin–orbit coupling is left out, which can move the gradients at and beside Pt and Au. In our tests it moved some heavy elements' by next to nothing, and Bi's in Bi₂Se₃ by over half."], "caution": "Some of these results are doubtful; see the notes after them.", "structure": {"cell": {"a": 2.813, "c": 27.293}, "sites": [["Pt", "3a", 0, 0, 0], ["Cu", "3a", 0, 0, 0.2587], ["Au", "3a", 0, 0, 0.5142], ["Au", "3a", 0, 0, 0.7554]], "relaxed_in": "r²SCAN", "starting_structure": "a calculated one from the Alexandria database"}, "values": {"sites": {"Pt": {"Vzz_1e21_V_per_m2": null}, "Cu": {"Vzz_1e21_V_per_m2": -2.58, "asymmetry": 0.0, "isotope": "63Cu", "quadrupole_coupling_size_MHz": 13.8, "highest_NQR_line_MHz": 6.88}, "Au1": {"Vzz_1e21_V_per_m2": 6.13, "asymmetry": 0.0, "Vzz_axis": "along c", "isotope": "197Au", "quadrupole_coupling_size_MHz": 81.1, "highest_NQR_line_MHz": 40.5}, "Au2": {"Vzz_1e21_V_per_m2": 3.07, "asymmetry": 0.0, "Vzz_axis": "along c", "isotope": "197Au", "quadrupole_coupling_size_MHz": 40.5, "highest_NQR_line_MHz": 20.3}}}, "ground_state": {"method": "r²SCAN", "program": "dft", "energy_above_hull_meV_per_atom": 51, "magnetic_order": "none"}, "notes_on_the_results": {"notes": ["In 10²¹ V/m², Vzz comes out as +0.17 (asymmetry 0.00) at Pt. That isn't given as a value, since it changes much with the k-points.", "By Löwdin's projections in the DFT code, Au1's d orbitals hold 9.76 electrons, and dxy + dx²−y² − (dxz + dyz)/2 − dz² is −0.02, with z along the axis of Vzz; Au2's d orbitals hold 9.76 electrons, and dxy + dx²−y² − (dxz + dyz)/2 − dz² is −0.01, with z along the axis of Vzz. These counts move charge from anions to cations, so they compare only between sites with like neighbours, and to about 0.03 electron. A positive imbalance makes Vzz more positive, but uneven p orbitals, which aren't counted, often outweigh it.", "The gradient at Au1 and Au2 is less sure than the known error says. Those of linear gold(I) were 11 to 38% too small, and those of square-planar gold(III) up to 1.9 mm/s off, most of all where the measured one is near zero.", "At Cu, a coarser mesh of k-points may change the gradient by up to a quarter, or by 0.04 × 10²¹ V/m² where it is small."]}, "run_times": {"this_property": ["r²SCAN single point with electric field gradients (4 atoms, 16,000 k-points): 2.6 min on 4 vCPUs (Intel Xeon).", "r²SCAN single point with electric field gradients on a coarser k-mesh as a check (4 atoms, 6,912 k-points): 41 s on 4 vCPUs (Intel Xeon).", "r²SCAN single point (4 atoms, 3,456 k-points): 53 s on 4 vCPUs (Intel Xeon).", "Together these used 17 vCPU-minutes."]}}